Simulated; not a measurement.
{"fragment": "Co(NO)", "formula": "CoNO", "face": "CoSi(100)", "about": "Part of a network of reactions for the thermal atomic layer deposition of CoSi on itself. The slab was cut from the crystal at rev-vdW-DF2's lattice (a = 4.419 Å), and is 7.5 Å thick, with its lowest 50% of atoms held and Co and Si outermost. In rev-vdW-DF2 it had the lowest surface energy, by only 1 to 3%, of 29 endings of 6 low-index faces that aren't polar, each in its smallest cell, at chemical potentials midway between those of the film's equilibria with its two neighbouring solids. In rev-vdW-DF2's tests of this slab with Cl, CO and an adatom, a finer k-mesh than the energies' moved an energy of adsorption by up to 0.008 eV (0.5%), a wider cell (where the site was the same) by 0.005 eV (0.3%), and more held layers by 0.01 eV (0.7%), where the percentages are of those energies' mean size. The clean slab has no moment in rev-vdW-DF2, but r²SCAN+rVV10 has a magnetic state that is 20 meV an atom lower, which isn't used.", "method": "Plane-wave PAW DFT. rev-vdW-DF2 made the structures and vibrations, from starts that learned potentials proposed, and r²SCAN+rVV10, optB88-vdW and RPBE are single points on those structures. optB88-vdW is close kin to rev-vdW-DF2, so their agreement shows little, and RPBE has no dispersion, so it binds large fragments too weakly. A star marks what is adsorbed. Each fragment is alone in its cell on a clean face, where a film that grows is crowded and rough. Energies are electronic, with no zero-point energy unless they say so. The slab is Co48Si48, with its lowest 48 atoms held, in a cell of 1.17 nm² by 25 Å, with a dipole correction. Its k-mesh is 2×2 shifted for structures and 3×3 for energies, which are extrapolated from a Gaussian smearing of 0.2 eV. Each energy had a search for lower electronic states. rev-vdW-DF2's also tested for a magnet, and the other methods have spin only where it found one. Free molecules and solids were relaxed in rev-vdW-DF2 too, in cells and meshes of their own, and each method has one cutoff for them and the slab. Atoms count as bonded within 1.22 times the sum of their covalent radii plus 0.1 Å, and hollows of different stacking aren't told apart. Wavenumbers are with the slab held still, so by the reduced mass the stretch of a bond to one of its atoms is too low, by up to about half where that atom is much the lighter.", "search": "The learned potential PET-MAD relaxed 112 starts, which were made by docking it at random sites. It then tried 64 changes to the lowest. Another learned potential relaxed 144 more starts. DFT relaxed 5 of the proposed structures.", "known_errors": ["Against 9 binding energies of H, O and small molecules on Ru, Rh and Ir, derived from measurements, the mean absolute error was 0.33 eV (29% of the mean size) in rev-vdW-DF2, 0.49 (43%) in r²SCAN+rVV10, 0.33 (29%) in optB88-vdW and 0.29 (25%) in RPBE. In rev-vdW-DF2, all of them were too strong. RPBE's error is mostly that of NH₃ and two alkanes, which it binds too weakly or not at all. In rev-vdW-DF2, 7 differences between them of over 0.2 eV (0.61 on average) were 25% off, and 100% had the right sign. So rev-vdW-DF2 missed our pass mark (0.2 eV and 25%, with differences under 50% off and 85% right in sign). Trends between faces are barely tested. No measured case had a halogen, a precursor or a large ligand, or was on Mo or a compound.", "In all 26 whole reactions that were checked against tabulated enthalpies (of metal halides, carbonyls and RuO₄), all four methods put the way from the gaseous precursor to the film too far uphill, by a mean 1.6 to 1.9 eV a molecule (47% to 57% of the mean size). Their spread doesn't show this error, and how it's shared among the steps is unknown.", "A random 75 early fragments were searched again, about three times as hard and from another seed. In rev-vdW-DF2 that found a state over 0.1 eV lower (3% of a mean formation energy) in 6 of them, by at most 0.8 eV. The larger ones among them had had about 50 to 65 starts on PET-MAD, where later ones have 112."], "first_starts_that_became_something_else_on_PET-MAD": {"CoN* + O*": 2, "CoON*": 1}, "formation_energy_eV": {"reaction": "Co(solid) + NH3(g) + H2O(g) → Co(NO)* + 2.5 H2(g)", "rev-vdW-DF2": 2.23, "r²SCAN+rVV10": 2.75, "optB88-vdW": 2.15, "RPBE": 2.6, "range": "0.60 eV, 25% of their mean size (0.60 eV without RPBE)", "signs": "agree"}, "in_rev-vdW-DF2": {"bonded": "Co to 2 Co and 2 Si; N to 1 Co", "bonds_to_the_slab_Å": {"Co1–Si(s)": [2.18, 2.19], "Co1–Co(s)": [2.37, 2.68], "N2–Co(s)": [1.8]}, "own_bonds_Å": {"Co1–N2": 1.78, "N2–O3": 1.2}, "bader_charge_e": -0.6, "bader_charges_e": {"Co1": -0.1, "N2": -0.1, "O3": -0.4}, "work_function_eV": {"clean": 4.79, "with_it": 4.96}, "d_band_centre_of_the_bonded_atoms_when_clean_eV": -1.2, "largest_move_of_a_slab_atom_Å": 0.28, "wavenumbers_cm-1": "57 119 193 217 250 359 427 530 1573", "poses_and_their_eV_above_it_on_the_structures_mesh": [["Co to 2 Co and 2 Si; N to 1 Co", 0.0], ["Co to 2 Co and 2 Si", 0.03], ["Co to 3 Co and 2 Si; N to 1 Co", 0.09], ["Co to 3 Co and 2 Si; N to 1 Co", 0.12], ["Co to 3 Co and 2 Si; N to 1 Co; O to 1 Si", 0.15]], "structure_Å": "Co1 0.00 0.00 1.15; N2 1.57 0.45 1.86; O3 1.97 0.64 2.98; Co(s) -1.78 0.11 -0.85; Si(s) 0.38 -0.89 -0.82; Si(s) -0.32 1.85 0.05; Co(s) 2.08 0.54 0.14"}, "run_times": ["a search for a fragment's poses with the learned potential PET-MAD (99 atoms): 692 s on 16 vCPUs (AMD EPYC).", "relaxations with a learned potential, and not DFT (99 atoms): 21 s on one shared H100.", "rev-vdW-DF2 relaxation of a slab, 6 runs (96 to 99 atoms): 26 to 324 s each on 16 vCPUs (AMD EPYC).", "rev-vdW-DF2 single point on a slab, with a search for lower electronic states, 4 runs (96 to 99 atoms): 18 to 719 s each on 16 vCPUs (AMD EPYC).", "r²SCAN+rVV10 single point on a slab, with a search for lower electronic states, 2 runs (96 to 99 atoms): 173 to 444 s each on 16 vCPUs (AMD EPYC).", "optB88-vdW single point on a slab, with a search for lower electronic states, 2 runs (96 to 99 atoms): 42 to 76 s each on 16 vCPUs (AMD EPYC).", "RPBE single point on a slab, with a search for lower electronic states, 2 runs (96 to 99 atoms): 36 to 59 s each on 16 vCPUs (AMD EPYC).", "rev-vdW-DF2 force constants of an adsorbate by finite differences in the DFT code (99 atoms): 345 s on 16 vCPUs (AMD EPYC)."]}